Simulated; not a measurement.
{"formula": "KAmSe4", "space_group": "P4/nbm", "property": "lattice thermal conductivity", "of": {"temperature_K": 300}, "method": {"name": "the phonons' Boltzmann equation with three-phonon, four-phonon and isotope scattering but none by electrons or spins, and wave-like tunnelling between branches, on forces from r²SCAN+rVV10", "program": "The DFT code, phono3py 4.13 and FourPhonon 1.3, with our own scripts for the force constants", "known_error": "In our test on six metals, against the lattice's part in published calculations that have the electrons' scattering, three came within 15% and three were about 2 to 4 times too high, and four carbides and nitrides that we checked for their high values were 4 to 9 times too high."}, "notes": ["The crystal is taken as perfectly ordered, and any mixing of its elements on one kind of site, as in a solid solution, would usually lower the conductivity, and greatly if their masses differ widely.", "The conductivity is a mean over directions, for the perfect lattice as it is at 0 K, whether or not that survives to this temperature.", "The force constants were fitted to the forces in 76 randomly displaced supercells, without the long-range forces of Born charges, which need a gap.", "The forces are those of the ferromagnetic state that was calculated, at 0 K. Heat that the spins carry is left out, and so is their scattering of phonons. That scattering would lower the lattice's part, above all where the spins are disordered.", "The strongest bonds set the cubic forces' share, which says little of a loosely held atom.", "The carriers' medians are weighted by the heat that each mode carries, and that of the free path needn't be the product of the other two. These medians follow whichever modes still carry the heat, so more scattering can raise them.", "The carriers' speed along a direction is only its part that way, and the figures that name no direction are of the mean.", "Branches are counted from the lowest at each wavevector.", "The phonons' mesh has 847 wavevectors, and a listed mode's share of the heat is that of all its equivalent wavevectors together. The modes nearest Γ also stand for the longer waves that the mesh misses, so their shares, and those of the lowest frequencies, depend on the mesh.", "Tunnelling between branches is in the conductivity, and is left out of the shares of the heat and of the medians.", "The heat capacity and the diffusivity too are the vibrations' alone.", "The supercells' electrons are smeared by 0.2 eV, which weakens any anomaly that comes from the Fermi surface.", "Am is taken as one isotope, and the defects that radioactive decay leaves in a real crystal, which lower its conductivity, are left out.", "Wavevectors q are in the reciprocal axes of the conventional cell.", "The vibrations are calculated without spin–orbit coupling, which can shift them with such heavy atoms.", "We haven't tested the vibrations of any compound of Np, Pu, Am or Cm against measurement.", "The remaining notes are on the crystal's structure and ground state.", "Nearly all the compounds of Am from which the hull is built are copies of like elements' compounds, so a missing competing phase is likelier than usual.", "A partly filled 5f shell has several states in r²SCAN, and a calculation can end in one that is up to 0.1 eV per atom above the lowest, with another gap and another ranking of the magnetic orders. In our tests against measurement, r²SCAN bound trivalent americium too weakly, by about 0.8 eV for each Am atom, and tetravalent by 0.4. So it can make americium divalent where it really isn't.", "The ground state's moments on americium are the spins alone, without the orbital moments that spin–orbit coupling brings. In trivalent americium, the usual kind, the orbital moment cancels the spin, so americium may really have no moment.", "r²SCAN puts the filled 5f levels of americium too high and the empty ones too low, which can close a gap, and then makes its magnetic order unreliable.", "r²SCAN+rVV10 can give a metal moments that are too large, or that the real one lacks, and can choose the wrong order."], "caution": "The crystal's structure or ground state is in some doubt; see the notes after the results.", "structure": {"origin_choice": 2, "cell": {"a": 6.253, "c": 8.326}, "sites": [["K", "2a", 0.25, 0.25, 0], ["Am", "2b", 0.25, 0.25, 0.5], ["Se", "8m", 0.1149, 0.8851, 0.2832]], "relaxed_in": "r²SCAN+rVV10", "starting_structure": "a calculated one, made by putting other elements into a structure from the Materials Project or the Crystallography Open Database, with its cell estimated from like compounds, by learned potentials and a fit to DFT's volumes"}, "values": {"conductivity_W_per_m_K": 1.9, "conductivity_by_axis_W_per_m_K": {"a": 2.4, "b": 2.4, "c": 0.88}, "isotopically_pure_conductivity_W_per_m_K": 1.9, "conductivity_in_100_nm_grains_W_per_m_K": 1.4, "conductivity_by_axis_within_one_100_nm_grain_W_per_m_K": {"a": 1.8, "b": 1.8, "c": 0.61}, "frequency_below_which_heat_is_carried_in_100_nm_grains_cm-1": {"50%": 47, "90%": 105}, "percent_of_heat_by_the_lowest_three_branches_in_100_nm_grains": 62, "lattice_thermal_diffusivity_mm2_per_s": 1.3, "isochoric_heat_capacity_MJ_per_m3_K": 1.48, "heat_carriers": {"median_free_path_nm": 18, "median_speed_km_per_s": 1.7, "median_lifetime_ps": 10, "percent_of_heat_capacity_that_carries_half_the_heat": 1.7}, "heat_carriers_along_the_best_direction": {"median_speed_km_per_s": 1.4, "median_lifetime_ps": 9.7, "percent_of_heat_capacity_that_carries_half_the_heat": 1.3}, "heat_carriers_along_the_worst_direction": {"median_speed_km_per_s": 1.1, "median_lifetime_ps": 13, "percent_of_heat_capacity_that_carries_half_the_heat": 0.24}, "frequency_below_which_heat_is_carried_cm-1": {"50%": 41, "90%": 102}, "percent_of_heat_by_frequency_cm-1": {"0 to 20": 20, "20 to 40": 27, "40 to 60": 28, "60 to 80": 6, "80 to 100": 7, "100 to 120": 8, "over 120": 2}, "percent_of_heat_by_branch": {"1": 18, "2": 24, "3": 28, "4": 6, "5": 3, "6": 1, "7 to 36": 21}, "modes_that_carry_the_most_heat": [{"branch": 3, "at": "q = (1/11, 0, 0)", "equivalent_wavevectors": 4, "frequency_cm-1": 17, "speed_km_per_s": 3.4, "lifetime_ps": 74, "percent_of_heat": 4.9}, {"branch": 1, "at": "q = (1/11, 0, 1/7)", "equivalent_wavevectors": 8, "frequency_cm-1": 14, "speed_km_per_s": 1.8, "lifetime_ps": 99, "percent_of_heat": 3.4}, {"branch": 3, "at": "q = (1/11, 1/11, 0)", "equivalent_wavevectors": 4, "frequency_cm-1": 27, "speed_km_per_s": 3.8, "lifetime_ps": 37, "percent_of_heat": 2.7}, {"branch": 2, "at": "q = (1/11, 0, 0)", "equivalent_wavevectors": 4, "frequency_cm-1": 13, "speed_km_per_s": 2.6, "lifetime_ps": 60, "percent_of_heat": 2.4}, {"branch": 3, "at": "q = (0, 0, 1/7)", "equivalent_wavevectors": 2, "frequency_cm-1": 16, "speed_km_per_s": 2.7, "lifetime_ps": 73, "percent_of_heat": 2.0}, {"branch": 3, "at": "q = (2/11, 1/11, 1/7)", "equivalent_wavevectors": 16, "frequency_cm-1": 41, "speed_km_per_s": 3.0, "lifetime_ps": 13, "percent_of_heat": 1.9}, {"branch": 3, "at": "q = (2/11, 1/11, 0)", "equivalent_wavevectors": 8, "frequency_cm-1": 40, "speed_km_per_s": 3.4, "lifetime_ps": 19, "percent_of_heat": 1.8}, {"branch": 3, "at": "q = (1/11, 1/11, 1/7)", "equivalent_wavevectors": 8, "frequency_cm-1": 29, "speed_km_per_s": 3.3, "lifetime_ps": 16, "percent_of_heat": 1.8}], "heat_capacity_weighted_anharmonic_linewidth_percent_of_frequency": 2.1, "cubic_forces_at_classical_thermal_displacements_percent_of_harmonic": 22, "four_phonon_percent_of_heat_carrying_phonons_scattering": 8, "tunnelling_percent_of_conductivity": 6}, "ground_state": {"method": "r²SCAN+rVV10", "program": "dft", "energy_above_hull_meV_per_atom": 0, "magnetic_order": "ferromagnetic", "kind_of_order_is_decided_in_this_method": false}, "notes_on_the_results": {"notes": ["In r²SCAN+rVV10 the crystal has no gap, or one of under 0.1 eV. Heat that electrons carry, which is most of a good metal's, is left out, and so is their scattering of phonons. In our test, InAs, InSb and black phosphorus, whose calculated gaps are under 0.1 eV, came within 13% of their measured conductivities. Cu, TiC and θ-TaN came within 15% of the lattice's part in published calculations that have that scattering, but W was 4 times as high. Al was about 2 to 3.5 times as high as published even without it. TiN, HfN, TaC and NbC, which were checked for their high values, were 4 to 9 times as high as published lattice parts.", "The conductivity would be 9% higher without four-phonon scattering, and unchanged in the relaxation-time approximation.", "Our own correction for the longest sound waves, which phono3py's mesh samples poorly, gives 9% of the conductivity.", "The grains' walls are taken to scatter every phonon. The conductivity in grains includes 0.11 W/(m K) of tunnelling, which was calculated again with the walls' scattering added to the modes' widths. The values by axis within one grain include tunnelling.", "Tunnelling isn't calculated again for the mean values without four-phonon scattering and with one isotope of each element, but is held at 0.11 W/(m K).", "By the fitted force constants, the lowest optical mode at Γ is 46 cm⁻¹, with 54% of its kinetic energy on Am and 44% on Se; and the lowest mode of the waves that double the cell, at Z, is 23 cm⁻¹, moving the atoms mostly perpendicular to c, with 51% of its kinetic energy on Se and 49% on Am. Under 40 cm⁻¹ the fit can be off by tens of cm⁻¹, and can hide a weak instability. A mode can be low because its atoms are heavy, so these shares needn't show which atom is held most loosely.", "A separate calculation of its harmonic spectrum, by frozen waves, found no imaginary mode at its own wavevectors.", "The remaining notes are on the crystal's structure and ground state.", "The magnetic order is undecided, since the lowest states are too close to rank with confidence.", "Spin–orbit coupling takes the ground state's density of states at the Fermi level from 0.32 to 0.58 per eV per atom. So large a change may come from a sharp peak, and is then unreliable."]}, "run_times": {"this_property": ["Drawing of randomly displaced supercells: 1 s on 4 vCPUs (AMD EPYC).", "r²SCAN+rVV10 single point, 78 runs (spin-polarised): from 3.6 min (36 atoms, 18 k-points) to 60 min (60 atoms, 16 k-points) on 16 vCPUs, summing to 27 h.", "r²SCAN+rVV10 single point, 2 runs (60 atoms, 36 k-points, spin-polarised): 33 to 41 min each on 32 vCPUs (Intel Xeon).", "phono3py and FourPhonon, phonon Boltzmann transport with three-phonon scattering and randomly sampled four-phonon processes, after a fit of force constants to given forces (12 atoms, 847 three-phonon q-points): 3.1 min on 16 vCPUs (Intel Xeon).", "Together these used 478 vCPU-hours."]}}